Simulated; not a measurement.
{"material": "amorphous SiO₂/largely crystalline HfO₂ with an oxide layer of 75% Dy and 25% Sc", "family": "dipole layers between amorphous silica and largely crystalline hafnia", "design": {"dopant": "Sc", "codopant": "Dy", "share": 75}, "added_cations_1e14_per_cm2": {"Dy": 5.44, "Sc": 1.81}, "method": "Learned potentials made this structure. NEP89 quenched the two films, and PET-MAD relaxed them, and then, with every mass set to 25 u, melted the middle of the stack at 5000 K, held it at 3200 K for 4.5 ps, cooled it to 1400 K in 9 ps and then to 100 K, and relaxed it. r²SCAN in our DFT code at 500 eV (PAW, Γ point, dipole correction) then relaxed it for up to 12 steps, towards 0.12 eV/Å. Atoms tagged 0 stayed where the potentials put them, and those tagged 2 moved as one body. The undoped stacks' and crystalline oxides' values were calculated beforehand in our DFT code, with the same PAW files. A threshold shift is the vacuum step of a blank, which is the same stack with a layer of HfO₂, less this stack's. The learned potential is poor for open 4f shells, so it melted Y in place of Dy, and only the DFT relaxation tells the two apart. There Dy is trivalent, with its 4f electrons held in the core, so their levels are left out of the gap.", "check_against_measurements": "This method missed its check: for six elements, differences between mean shifts were 0.32 V off, where 0.25 was allowed and predicting no change gives 0.44. That supports a large change's direction, and not its size. The other quantities are unchecked. Measured with Dy alone, in other stacks: about −0.25 V from a 1 nm cap, of which an unknown share reached the interface (Van Elshocht et al., Journal of Vacuum Science and Technology B 27, 209, 2009). Measured with Sc alone, in other stacks: −0.05 V for a whole film of its oxide, with fixed charge taken out (Adachi et al., ECS Transactions 11(4), 157, 2007).", "limits": "There is no silicon channel, gate metal or fixed charge, and the layer was put at the interface by hand. The potentials have no explicit long-range electrostatics. PET-MAD's energies favour large dipoles more than r²SCAN's do, so it probably exaggerates differences between layers. The slab's free faces can set its gap. The melt's height is fixed by an assumed volume for each oxide, which the added thickness mostly repeats.", "note": "This is one small glass. Its step scatters from glass to glass by 0.6 to 1.2 V, depending on the layer, so only the mean of many is a prediction. A state's shares are as our DFT code divides it among the atoms, and another division would give other shares.", "caution": "Some of these results are doubtful; see the notes after them.", "zero_of_the_shifts": "The blank only adds HfO₂ to HfO₂, which should shift nothing, yet its vacuum step lies 0.26 ± 0.05 V from that of the stack with no layer, for an unknown cause. So the zero of these shifts is unsure by about that much, and those from the blank were mostly more negative than the measured ones.", "threshold_shift_of_all_cells_V": {"mean": -0.432, "standard_error": 0.078, "cells": 127, "mean_from_the_stack_with_no_layer": -0.169}, "r2SCAN": {"vacuum_step_hafnia_less_silica_eV": -0.31, "slab_gap_eV": 4.241, "highest_filled_state_shares": {"O": 0.95, "Si": 0.0, "Hf": 0.04, "Dy": 0.01, "Sc": 0.0}, "lowest_empty_state_shares": {"O": 0.29, "Si": 0.01, "Hf": 0.16, "Dy": 0.05, "Sc": 0.5}, "threshold_shift_V": -0.861, "largest_force_left_eV_per_angstrom": 0.96, "dopants": {"Dy": {"effective_coordination_number": 5.62, "oxygen_bond_angstrom": 2.269, "share_of_its_oxygens_on_Si": 0.46, "share_of_its_oxygens_on_Hf": 0.62}, "Sc": {"effective_coordination_number": 5.21, "oxygen_bond_angstrom": 2.08, "share_of_its_oxygens_on_Si": 0.22, "share_of_its_oxygens_on_Hf": 0.67}}, "Si_O_Si_bridges": 42, "oxygens_on_one_Si": 12, "O_O_bonds": 0}, "structure_from_the_learned_potentials": {"cell_angstrom": [10.5, 10.5, 29.0], "elements": "O O O O O Si Si O O O O O O O Si O O Si O O O Si Si Si Si O O Si O O O Si O Si O O O O O O O Si O O O Si O Si O O Si Si O O Si O Si O O Si Si O O O Si O Si O O Si O Si Hf Hf Hf Hf Hf O O O O Hf O O Hf O Hf Hf Hf O O O O Hf O Hf O O O O O O O O O O O O O O O Hf Hf O Hf O Hf O O O Hf O Hf O O O O Hf O Hf O Hf Hf Hf O O O O O O O O O Hf Dy O Sc Dy O O Dy O O O O Sc O O Dy O Dy O Dy O", "tags": "11101111001111100001111010001011000001101101100001000001001011000110000121212121212221212211122211122221221121121221221211112211111121221221221111111111111111111111", "positions_angstrom": [[3.25, 8.844, 13.206], [2.37, 8.042, 10.701], [2.309, 4.736, 10.197], [6.349, 4.383, 5.938], [7.073, 8.87, 9.609], [2.417, 7.795, 12.272], [2.753, 4.837, 11.72], [0.828, 10.365, 12.295], [3.03, 7.819, 6.29], [0.044, 4.913, 8.668], [8.969, 3.756, 15.386], [8.206, 2.414, 12.351], [7.989, 9.596, 12.164], [7.28, 4.67, 11.482], [1.492, 2.574, 12.814], [4.617, 9.996, 6.458], [5.6, 1.878, 5.944], [1.66, 4.864, 8.724], [2.139, 3.711, 7.692], [3.136, 6.294, 12.292], [7.974, 7.18, 11.59], [7.863, 3.222, 11.01], [2.483, 9.128, 9.537], [7.954, 4.515, 6.202], [6.733, 6.171, 11.229], [3.749, 8.804, 8.639], [10.024, 2.492, 7.624], [2.183, 3.877, 6.071], [6.724, 2.667, 10.021], [4.959, 3.397, 8.017], [1.116, 2.229, 11.261], [9.25, 5.281, 15.873], [3.728, 3.622, 5.641], [8.817, 10.15, 6.338], [9.662, 0.844, 5.606], [1.021, 2.878, 5.476], [1.15, 9.013, 8.637], [4.172, 4.066, 12.084], [6.375, 6.469, 9.634], [2.187, 6.271, 8.129], [1.059, 7.565, 13.089], [4.321, 2.421, 11.997], [5.723, 0.973, 8.417], [9.559, 8.499, 10.15], [3.014, 1.84, 12.877], [6.803, 7.678, 8.489], [1.872, 5.429, 5.663], [10.202, 9.527, 9.12], [5.679, 7.827, 7.32], [5.469, 1.772, 12.892], [5.149, 3.364, 6.39], [10.038, 2.383, 5.996], [9.385, 9.998, 7.839], [8.171, 4.303, 7.817], [5.798, 0.552, 6.834], [4.285, 2.155, 10.394], [9.48, 3.697, 8.566], [8.848, 3.365, 5.456], [8.349, 6.405, 15.141], [4.233, 8.568, 7.125], [8.123, 8.648, 10.873], [9.175, 3.296, 10.08], [7.244, 10.468, 6.455], [8.555, 5.945, 5.685], [9.135, 7.288, 6.405], [1.696, 4.191, 12.757], [5.392, 2.337, 9.203], [8.223, 7.359, 7.764], [0.26, 7.228, 6.582], [1.817, 6.752, 6.618], [8.934, 8.699, 5.603], [1.129, 0.634, 10.94], [0.865, 1.39, 23.108], [4.611, 4.968, 19.273], [3.459, 3.14, 22.023], [1.755, 6.1, 17.167], [8.708, 6.64, 22.0], [0.773, 4.236, 17.954], [2.343, 4.889, 21.728], [8.923, 6.624, 19.926], [7.588, 4.891, 21.715], [8.293, 1.26, 19.228], [4.83, 3.144, 23.497], [7.272, 10.134, 23.533], [6.124, 1.388, 23.119], [0.788, 6.635, 18.849], [3.46, 6.642, 22.02], [4.27, 3.14, 16.532], [8.706, 10.14, 21.999], [2.017, 3.138, 23.544], [5.825, 9.015, 17.527], [8.78, 5.387, 17.48], [5.339, 1.502, 15.697], [6.125, 4.89, 23.117], [10.074, 3.14, 23.475], [0.869, 4.887, 23.11], [3.453, 1.424, 17.73], [3.33, 8.304, 17.822], [3.495, 5.054, 17.553], [4.869, 1.396, 21.538], [4.87, 8.39, 21.536], [7.273, 6.64, 23.531], [2.015, 6.64, 23.537], [1.05, 9.717, 19.135], [7.589, 8.389, 21.712], [10.117, 1.393, 21.518], [3.628, 3.238, 19.985], [8.85, 3.172, 19.74], [10.117, 8.394, 21.52], [2.881, 7.007, 15.425], [2.599, 3.302, 15.559], [6.126, 8.387, 23.115], [9.804, 9.736, 16.534], [7.273, 3.141, 23.533], [0.868, 8.391, 23.108], [3.588, 6.664, 19.929], [3.458, 10.143, 22.019], [4.829, 10.143, 23.491], [5.882, 6.569, 18.798], [2.014, 10.14, 23.541], [1.593, 8.658, 14.675], [9.089, 8.39, 17.868], [4.618, 1.588, 19.361], [0.746, 0.74, 16.837], [10.076, 6.641, 23.474], [4.829, 6.642, 23.496], [8.848, 10.046, 19.94], [4.699, 8.244, 19.293], [5.647, 9.59, 14.735], [2.291, 10.172, 17.716], [3.041, 9.959, 15.575], [9.87, 4.947, 19.214], [8.706, 3.141, 22.0], [6.766, 0.11, 16.344], [2.341, 1.392, 21.725], [10.117, 4.888, 21.522], [10.296, 9.609, 14.61], [2.344, 8.394, 21.727], [4.867, 4.895, 21.537], [2.491, 0.108, 10.198], [10.073, 10.146, 23.473], [7.588, 1.389, 21.722], [0.363, 5.562, 15.786], [10.228, 8.294, 19.474], [4.447, 5.768, 14.196], [7.915, 0.985, 14.829], [4.426, 8.377, 16.056], [7.227, 7.937, 13.921], [5.403, 4.098, 15.139], [5.816, 6.529, 12.537], [9.39, 0.562, 13.157], [5.426, 3.361, 18.255], [6.42, 0.932, 18.777], [10.38, 0.429, 9.927], [5.744, 7.023, 15.397], [4.298, 0.378, 14.186], [8.561, 0.744, 17.342], [0.996, 8.488, 16.643], [7.085, 2.848, 14.297], [3.852, 10.161, 19.734], [0.601, 2.85, 16.107], [0.461, 2.129, 13.93], [7.369, 7.196, 17.222], [7.931, 9.03, 15.773]]}, "structure_after_r2SCAN": {"cell_angstrom": [10.5, 10.5, 29.0], "elements": "O O O O O Si Si O O O O O O O Si O O Si O O O Si Si Si Si O O Si O O O Si O Si O O O O O O O Si O O O Si O Si O O Si Si O O Si O Si O O Si Si O O O Si O Si O O Si O Si Hf Hf Hf Hf Hf O O O O Hf O O Hf O Hf Hf Hf O O O O Hf O Hf O O O O O O O O O O O O O O O Hf Hf O Hf O Hf O O O Hf O Hf O O O O Hf O Hf O Hf Hf Hf O O O O O O O O O Hf Dy O Sc Dy O O Dy O O O O Sc O O Dy O Dy O Dy O", "tags": "11101111001111100001111010001011000001101101100001000001001011000110000121212121212221212211122211122221221121121221221211112211111121221221221111111111111111111111", "positions_angstrom": [[3.191, 8.883, 13.028], [2.317, 7.902, 10.62], [2.32, 4.698, 10.169], [6.349, 4.383, 5.938], [7.045, 8.916, 9.544], [2.391, 7.754, 12.209], [2.72, 4.827, 11.696], [0.872, 10.373, 12.484], [3.03, 7.819, 6.29], [0.044, 4.913, 8.668], [8.863, 3.862, 15.202], [8.097, 2.548, 12.345], [7.946, 9.74, 12.009], [7.282, 4.778, 11.421], [1.439, 2.604, 12.806], [4.617, 9.996, 6.458], [5.6, 1.878, 5.944], [1.66, 4.864, 8.724], [2.139, 3.711, 7.692], [3.082, 6.271, 12.277], [7.917, 7.287, 11.577], [7.809, 3.316, 10.983], [2.475, 9.067, 9.548], [7.954, 4.515, 6.202], [6.699, 6.258, 11.204], [3.749, 8.804, 8.639], [10.024, 2.492, 7.624], [2.183, 3.877, 6.071], [6.661, 2.729, 10.03], [4.959, 3.397, 8.017], [1.073, 2.161, 11.265], [9.128, 5.374, 15.741], [3.728, 3.622, 5.641], [8.817, 10.15, 6.338], [9.662, 0.844, 5.606], [1.021, 2.878, 5.476], [1.15, 9.013, 8.637], [4.142, 4.075, 12.033], [6.358, 6.504, 9.602], [2.187, 6.271, 8.129], [0.986, 7.62, 12.976], [4.277, 2.44, 11.933], [5.723, 0.973, 8.417], [9.518, 8.456, 10.08], [2.97, 1.875, 12.817], [6.803, 7.678, 8.489], [1.872, 5.429, 5.663], [10.202, 9.527, 9.12], [5.679, 7.827, 7.32], [5.436, 1.815, 12.814], [5.149, 3.364, 6.39], [10.038, 2.383, 5.996], [9.385, 9.998, 7.839], [8.171, 4.303, 7.817], [5.798, 0.552, 6.834], [4.218, 2.134, 10.338], [9.48, 3.697, 8.566], [8.848, 3.365, 5.456], [8.287, 6.537, 15.004], [4.233, 8.568, 7.125], [8.093, 8.712, 10.803], [9.138, 3.288, 10.068], [7.244, 10.468, 6.455], [8.555, 5.945, 5.685], [9.135, 7.288, 6.405], [1.615, 4.209, 12.678], [5.365, 2.336, 9.196], [8.223, 7.359, 7.764], [0.26, 7.228, 6.582], [1.817, 6.752, 6.618], [8.934, 8.699, 5.603], [1.141, 0.555, 11.054], [0.521, 1.448, 22.88], [4.284, 5.038, 19.086], [3.116, 3.199, 21.795], [1.681, 6.511, 16.871], [8.364, 6.698, 21.771], [0.383, 3.904, 17.956], [1.999, 4.947, 21.499], [8.615, 6.693, 19.703], [7.244, 4.949, 21.487], [8.071, 1.328, 19.075], [4.486, 3.203, 23.268], [6.928, 10.193, 23.305], [5.78, 1.447, 22.891], [0.553, 6.64, 18.587], [3.116, 6.7, 21.792], [4.048, 3.269, 16.381], [8.362, 10.198, 21.77], [1.673, 3.196, 23.316], [5.541, 9.095, 17.407], [8.549, 5.418, 17.3], [5.216, 1.624, 15.633], [5.781, 4.948, 22.888], [9.731, 3.198, 23.246], [0.525, 4.946, 22.882], [3.221, 1.529, 17.521], [3.037, 8.311, 17.564], [3.207, 5.114, 17.33], [4.526, 1.455, 21.309], [4.526, 8.449, 21.308], [6.93, 6.698, 23.302], [1.671, 6.699, 23.308], [0.615, 9.755, 18.583], [7.245, 8.448, 21.484], [9.773, 1.452, 21.29], [3.312, 3.273, 19.755], [8.461, 3.255, 19.592], [9.774, 8.452, 21.292], [2.908, 7.031, 15.219], [2.458, 3.231, 15.282], [5.782, 8.446, 22.886], [9.634, 9.749, 16.42], [6.929, 3.2, 23.304], [0.525, 8.449, 22.879], [3.254, 6.738, 19.699], [3.114, 10.202, 21.791], [4.485, 10.202, 23.263], [5.572, 6.629, 18.622], [1.67, 10.199, 23.312], [1.314, 9.105, 14.239], [8.941, 8.334, 17.653], [4.374, 1.668, 19.151], [0.626, 0.757, 16.419], [9.732, 6.7, 23.246], [4.485, 6.7, 23.268], [8.527, 10.056, 19.726], [4.402, 8.293, 19.086], [5.534, 9.704, 14.628], [2.109, 10.274, 17.415], [2.904, 10.082, 15.372], [9.607, 4.936, 19.03], [8.362, 3.199, 21.772], [6.59, 0.203, 16.343], [1.998, 1.451, 21.496], [9.773, 4.947, 21.294], [9.85, 9.6, 14.416], [2.0, 8.452, 21.498], [4.524, 4.953, 21.309], [2.477, 0.001, 10.311], [9.729, 10.204, 23.245], [7.244, 1.448, 21.493], [0.258, 5.583, 15.774], [9.991, 8.25, 19.281], [4.446, 5.856, 14.099], [7.752, 1.062, 14.752], [4.26, 8.468, 15.815], [7.193, 8.128, 13.875], [5.286, 4.178, 15.074], [5.737, 6.63, 12.442], [9.182, 0.726, 13.103], [5.182, 3.45, 18.131], [6.21, 1.019, 18.473], [10.367, 0.336, 10.07], [5.696, 7.152, 15.273], [4.269, 0.569, 14.152], [8.457, 0.808, 17.216], [0.862, 8.517, 16.184], [6.969, 2.947, 14.274], [3.529, 10.228, 19.471], [0.45, 2.933, 16.0], [0.315, 2.17, 13.822], [7.156, 7.221, 17.117], [7.701, 9.111, 15.782]]}, "notes_on_the_results": {"known_limit": "Where our DFT code holds a lanthanide's 4f shell in the core, it uses pslibrary's PAW files with an added f projector. That projector was set by agreement with VASP, so a repeat in VASP isn't wholly independent. "}, "run_times": ["melt and quench of 2 cells with the learned potential PET-MAD, 64 runs (164 atoms): 2,870 to 5,125 s each on 4 vCPUs (AMD EPYC).", "r²SCAN relaxation in our DFT code, 128 runs (164 atoms): 122 to 1,159 s each on 16 vCPUs (AMD EPYC, Intel Xeon).", "HSE06 single point in our DFT code, 4 runs (164 atoms): 461 to 818 s each on 16 vCPUs (AMD EPYC, Intel Xeon)."]}